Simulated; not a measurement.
{"formula": "ZnSnF4", "space_group": "P1", "property": "spin–orbit splittings at the band edges", "method": {"name": "r²SCAN with spin–orbit coupling", "program": "dft", "known_error": "In our tests on 11 semiconductors with no atom heavier than tellurium, r²SCAN's split-off energies were typically 5% under the measured ones (in Carrier and Wei, arXiv:cond-mat/0403409), while its gaps are usually too narrow, and its spin splittings have had only one test against measurement (Sakano et al., arXiv:1205.3005)."}, "notes": ["The bands, and so the gap, were made self-consistent with spin–orbit coupling, with no atom moved.", "Coordinates of k are in the reciprocal axes of the conventional cell.", "The remaining notes are on the crystal's structure and ground state.", "The gap of a halide in r²SCAN is typically 25 to 35% too narrow, by our tests."], "caution": "The crystal's structure or ground state is in some doubt; see the notes after the results.", "structure": {"cell": {"a": 4.977, "b": 5.552, "c": 7.033, "alpha": 108.06, "beta": 107.65, "gamma": 90.79}, "sites": [["Zn", "1a", 0, 0, 0], ["Zn", "1a", 0.4938, 0.5338, 0.9866], ["Sn", "1a", 0.2299, 0.5837, 0.3873], ["Sn", "1a", 0.7767, 0.1784, 0.5705], ["F", "1a", 0.0343, 0.9417, 0.7019], ["F", "1a", 0.1507, 0.4289, 0.7158], ["F", "1a", 0.261, 0.7843, 0.129], ["F", "1a", 0.3115, 0.3084, 0.1062], ["F", "1a", 0.6678, 0.7489, 0.8743], ["F", "1a", 0.7358, 0.2587, 0.8878], ["F", "1a", 0.8146, 0.6658, 0.273], ["F", "1a", 0.9926, 0.2081, 0.2996]], "relaxed_in": "r²SCAN", "starting_structure": "a calculated one from the Alexandria database"}, "values": {"r²SCAN_gap_without_the_coupling_eV": 3.8, "r²SCAN_gap_with_the_coupling_eV": 3.78, "valence_top_at": "near k = (0.02, 0, −0.13)", "conduction_bottom_at": "near k = (0.02, 0.08, −0.54)", "valence_spin_splitting_meV": 2, "conduction_spin_splitting_meV": 17}, "ground_state": {"method": "r²SCAN", "program": "dft", "energy_above_hull_meV_per_atom": 35, "magnetic_order": "none"}, "notes_on_the_results": {"notes": ["Without the coupling, neither edge is a threefold level that lies clear of the other bands, so no split-off energy is given.", "Spins at the valence edge: the band's two branches lie 1.9 meV apart. The edge lies 0.118 Å⁻¹ from Γ, where time reversal makes them meet, and 3.2 meV higher than the band there. That is more than the splitting, so the edge has been moved by something else, and no linear coefficient describes it.", "Spins at the conduction edge: the band's two branches lie 17 meV apart. The edge lies 0.098 Å⁻¹ from the zone-boundary point k = (0, 0, 0.5), where time reversal makes them meet, and 15 meV lower than the band there. The mean of the two branches is lower at the edge too, and without the coupling the edge already lies 0.08 Å⁻¹ from that point. So it has been moved by something besides the splitting, and no linear coefficient describes it. Close to that point the band's branches part by 2αk, with α of 0.16 eV Å along [3 2 2], 0.10 roughly along [2 −3 1], and next to nothing at right angles to both, which doesn't count as the edge's.", "The remaining notes are on the crystal's structure and ground state.", "Another structure of this formula, one from Alexandria in space group P-1, lies 16 meV per atom below the crystal."]}, "run_times": {"this_property": ["r²SCAN+SOC single point with band energies (12 atoms, 48 k-points, with a search for the band edges over many further k-points): 35 s on 16 vCPUs (AMD EPYC)."]}}